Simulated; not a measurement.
{"title": "HF breaking the Si–O back bond of (*O)₃Si(OH), with a second HF as the proton's relay, on amorphous SiO₂ with 4.1 OH per nm², at site 1", "sort": "cleavage of a back bond", "process": "chemical etching, by neutral molecules or atoms in a vacuum, with no ions, light or solvent", "equation": "(*O)₃Si(OH) + HF(g) + HF(g) → (*O)₂SiF(OH) + *OH + HF(g)", "notation": "A star marks an atom that is bound to the rest of the solid, a dot a dangling bond, and (g) one molecule or atom in the gas.", "surface": "amorphous SiO₂ with 4.1 OH per nm². The values are those of this slab's site 1 alone, and a glass's other sites can differ widely, even with the same formula.", "molecules": ["HF, hydrogen fluoride"], "series": [{"series": "A molecule breaks one of a surface atom's bonds (the etchant: HF; the surface: amorphous SiO₂ with 4.1 OH per nm²; the site: 1; the bond: to *O (a back bond); the atom's end groups: (OH); the atom's bonds to the solid: 3)", "what_changes": "the proton's relay", "here": "HF"}, {"series": "A molecule breaks one of a surface atom's bonds (the etchant: HF; the proton's relay: HF; the surface: amorphous SiO₂ with 4.1 OH per nm²; the site: 1; the bond: to *O (a back bond); the atom's bonds to the solid: 3)", "what_changes": "the atom's end groups", "here": "(OH)"}, {"series": "A molecule breaks one of a surface atom's bonds (the etchant: HF; the proton's relay: HF; the atom's end groups: (OH); the atom's bonds to the solid: 3; the kind of bond: one to the solid)", "what_changes": "the surface and its site, and where an atom has unlike bonds the one that breaks", "here": "amorphous SiO₂ with 4.1 OH per nm²; site 1; (*O)₃Si(OH); bond to *O (a back bond)"}], "method": {"slab": "The slab was cut from a glass that the learned potential PET-MAD-S 1.6 quenched from the melt, and that r²SCAN+rVV10 relaxed to zero stress. Its lower part is held, and the cut bonds there are capped with H or OH. That potential chose which silanols to condense, and annealed the top, and r²SCAN+rVV10 then chose among several forms. For this record DFT relaxed all but the 34 held atoms of the slab's 101 (Si₂₉H₁₂O₆₀), in a periodic cell of 12.05 by 12.04 Å at 91° (1.45 nm²) that is 25 Å high.", "dft": "Plane-wave PAW DFT, with a cutoff of 570 eV (around which the plane waves fade out), the Γ point alone, Gaussian smearing of 0.01 eV and a dipole correction. Each gas is one molecule in a box, at the same cutoff. Structures were converged on r²SCAN+rVV10's own forces, to 0.03 eV/Å unless a doubt says otherwise, by our optimiser, in which a learned potential only chooses the next point. Each energy is then a single point with a search for lower electronic states, magnetic ones included. The values in HSE06-D3(BJ), rev-vdW-DF2, RPBE and ωB97M-V are such single points on r²SCAN+rVV10's structures, and not those methods' own minima or saddles. RPBE has no dispersion term, so can put a state that dispersion binds, as it does a large adsorbed molecule, far too high.", "search": "Paths were searched with the potential PET-MAD (PET-MAD-S 1.6, learned from r²SCAN without spin), with D3(BJ) added. From 3 choices of reacting atoms it relaxed 179 poses with the bonds half made, tried to climb from 26 of them to saddles, and drove the bonds from 16 other starts, and found 26 paths, repeats included. 7 of the lowest paths were then tried in DFT. The record gives one that runs downhill from the gas if there is one, and otherwise the lowest, preferring those without side reactions. Each saddle has a negative curvature in DFT, and was followed down on both sides. A lower path, or another reaction altogether, may exist. Any barrier between the gas and the path's start wasn't searched for in DFT. Beside those counts, a second search from 40 new starts, with another learned potential, offered DFT two further paths. Adsorbed forms were then sought again, by 236 relaxations on PET-MAD, this time also keeping those in which a proton passes to a base. DFT relaxed none of the new forms. DFT also relaxed an adsorbed form that an earlier search had met on this surface, for this step or another. That gave the adsorbed complex.", "clusters": "A value “on a cluster” is the slab's in ωB97M-V, plus the named method's less ωB97M-V's on H8F2O4Si2, which is cut from each structure around the reacting atoms, with H on its 5 cut bonds. A gas is its own cluster. Those runs are the DFT code's, all-electron and scalar-relativistic, with the functionals in x2c-TZVPPall with added diffuse functions, and with no counterpoise correction. CCSD(T) is on restricted Hartree–Fock orbitals, with a frozen core and frozen natural orbitals, in x2c-TZVPPall, and MP2 adds the step to x2c-QZVPPall with diffuse functions, without extrapolating. Whatever the cluster leaves out, such as most of a molecule's binding by dispersion, stays the hybrid's. As a test of the cut, the change from r²SCAN+rVV10 to ωB97M-V in the reaction energy differs by 0.02 eV between cluster and slab, or 7% of that value. The lowest product has a cluster of its own, around its reacting atoms and any other changed bonds, which is cut from the surface before the step too. No test of that cut is given.", "zero_point_terms": "They are harmonic, from the vibrations of 11 atoms at and around the reacting bonds, with all the others held.", "warnings": "The optimiser's points go through the program's interface for dynamics, which can warn of a trajectory's energy whenever the search jumps to an unrelated structure. A real change of electronic state at a given structure shows against its single point, and is then listed as a doubt."}, "known_errors": ["Where 17 saddles from the same search were set against experiments, mostly for small molecules on silicon and metals, r²SCAN+rVV10's energy from the gas was off by 0.38 eV on average (70% of their mean size), and too low in 16. Against seven measured activation energies of eliminations from silanes, halodisilanes and germanes in the gas, r²SCAN+rVV10 with zero-point terms was off by 0.18 eV on average (8%), and missed our mark on the changes between like reactions (0.28 eV off, or about 100% of their mean size). On those molecules ωB97M-V (7%) and CCSD(T) (5%) met our marks. The highest step of one atom's removal didn't predict the measured activation energies of eight whole etches of Si and SiO₂, and missed our mark. Three of those, all by halogens or their atoms, had a stage for which no path to a stable product was found, and the other five were off by 0.8 eV on average (about 80%).", "In a random 44 steps with a whole barrier, a harder search from another seed moved that by a mean 0.04 eV (3%), and lowered no highest saddle by over 0.05 eV, but in two it found only a barrier 0.3 or 0.5 eV (5 or 48%) higher. Of eight with a partial or stray path, it lowered one by 1.05 eV (75% of those barriers' mean). Of 11 with no barrier, it gave a saddle in one. ", "Energies are electronic ones, extrapolated to no smearing, with no zero-point, thermal or entropy terms and no spin–orbit coupling. They hold for this slab and coverage, and the slab's size wasn't varied for this case.", "A lower adsorbed form may still lie nearby. "], "doubts": ["This is one patch of 1.5 nm² of one glass, whose sites differ from each other and from other patches'. It has strained small rings, and hollows about 5 Å deep.", "Some of these results are doubtful; see the notes after them."], "reacting_bonds": {"mechanism_searched": "The reacting Si atom gains F, and the O atom from which it parts gains H. The proton goes by way of a second HF, which takes it and gives up one of its own.", "site_and_mechanism": "by a relay", "bonds_to_form": ["Si74–F102", "F104–H103", "O77–H105"], "bonds_to_break": ["F102–H103", "F104–H105", "Si74–O77"]}, "outcome": "One saddle was found on the path.", "values": [{"quantity": "barrier, for a part of the step", "definition": "The energy of the saddle less that of the adsorbed complex. The path itself starts 0.45 eV above the latter, and no barrier between those two was calculated.", "eV": {"r²SCAN+rVV10": 1.24, "CCSD(T) on a cluster": 1.42, "HSE06-D3(BJ)": 1.39, "rev-vdW-DF2": 1.28, "RPBE": 1.44, "ωB97M-V": 1.3}, "agreement": "The slab's 4 methods with dispersion span 0.15 eV, or 12% of r²SCAN+rVV10's value.", "zero_point_term_to_add_eV": {"r²SCAN+rVV10": -0.1}}, {"quantity": "saddle's energy from the gas, for a part of the step", "definition": "The energy of the saddle less that of the reactants apart. It's negative where the saddle lies below the gas's level.", "eV": {"r²SCAN+rVV10": -0.22, "CCSD(T) on a cluster": 0.18, "HSE06-D3(BJ)": 0.03, "rev-vdW-DF2": -0.09, "RPBE": 0.63, "ωB97M-V": 0.03}, "agreement": "The slab's 4 methods with dispersion lie on both sides of zero, and span 0.25 eV, or 114% of r²SCAN+rVV10's value. RPBE, without dispersion, has the opposite sign to r²SCAN+rVV10. CCSD(T) on a cluster has the opposite sign to r²SCAN+rVV10.", "zero_point_term_to_add_eV": {"r²SCAN+rVV10": 0.07}}, {"quantity": "reverse barrier, for a part of the step", "definition": "The energy of the saddle less that of the path's end.", "eV": {"r²SCAN+rVV10": 0.34, "CCSD(T) on a cluster": 0.59, "HSE06-D3(BJ)": 0.38, "rev-vdW-DF2": 0.28, "RPBE": 0.38, "ωB97M-V": 0.49}, "agreement": "The slab's 4 methods with dispersion span 0.21 eV, or 62% of r²SCAN+rVV10's value.", "zero_point_term_to_add_eV": {"r²SCAN+rVV10": -0.11}}, {"quantity": "adsorption energy", "definition": "The energy of the adsorbed complex less that of the reactants apart. It's negative where the gas binds, before it reacts. Only places near the reacting sites were searched.", "eV": {"r²SCAN+rVV10": -1.47, "CCSD(T) on a cluster": -1.24, "HSE06-D3(BJ)": -1.36, "rev-vdW-DF2": -1.37, "RPBE": -0.82, "ωB97M-V": -1.27}, "agreement": "The slab's 4 methods with dispersion agree on the sign, and span 0.20 eV, or 14% of r²SCAN+rVV10's value. RPBE, without dispersion, has the same sign as r²SCAN+rVV10.", "zero_point_term_to_add_eV": {"r²SCAN+rVV10": 0.17}}, {"quantity": "reaction energy", "definition": "The energy of the products apart less that of the reactants apart. It's negative where the step releases energy. The surface after was relaxed from this path's end, and may not be in its lowest form.", "eV": {"r²SCAN+rVV10": -0.21, "CCSD(T) on a cluster": -0.11, "HSE06-D3(BJ)": -0.05, "rev-vdW-DF2": -0.08, "RPBE": 0.32, "ωB97M-V": -0.15}, "agreement": "The slab's 4 methods with dispersion agree on the sign, and span 0.16 eV, or 76% of r²SCAN+rVV10's value. RPBE, without dispersion, has the opposite sign to r²SCAN+rVV10.", "zero_point_term_to_add_eV": {"r²SCAN+rVV10": 0.1}}, {"quantity": "reaction energy to the lowest product found", "definition": "The same equation's energy, to the lowest product found, which another step's search on this surface had reached, and DFT relaxed again here. No path to that product was calculated. This case's series take this value. Its route or site: by a relay. In it Si74 is bonded to F102, O77, O63 and O98; O78 is bonded to H105 and Si71; F102 is bonded to Si74; H105 is bonded to O78.", "eV": {"r²SCAN+rVV10": -1.66, "CCSD(T) on a cluster": -1.56, "HSE06-D3(BJ)": -1.61, "rev-vdW-DF2": -1.58, "RPBE": -1.48, "ωB97M-V": -1.59}, "agreement": "The slab's 4 methods with dispersion agree on the sign, and span 0.08 eV, or 5% of r²SCAN+rVV10's value. RPBE, without dispersion, has the same sign as r²SCAN+rVV10."}, {"quantity": "reaction energy before anything leaves", "definition": "The energy of the path's end less that of the reactants apart. In r²SCAN+rVV10 the path's end lies 0.17 eV above the lowest adsorbed product found.", "eV": {"r²SCAN+rVV10": -0.57, "CCSD(T) on a cluster": -0.4, "rev-vdW-DF2": -0.38, "RPBE": 0.24, "ωB97M-V": -0.46}, "zero_point_term_to_add_eV": {"r²SCAN+rVV10": 0.18}}, {"quantity": "desorption energy of what leaves", "definition": "The energy of the products apart less that of the path's end. It includes the surface's relaxation afterwards, and no barrier to it was searched for. In r²SCAN+rVV10 its surface after the step lies 1.45 eV above the lowest product found, so a better way to the gas may need up to that much less. In r²SCAN+rVV10 the path's end lies 0.17 eV above the lowest adsorbed product found.", "eV": {"CCSD(T) on a cluster": 0.29, "HSE06-D3(BJ)": 0.31, "rev-vdW-DF2": 0.3, "RPBE": 0.08, "ωB97M-V": 0.31}, "zero_point_term_to_add_eV": {"r²SCAN+rVV10": -0.08}}, {"quantity": "reaction energy to the lowest adsorbed product found", "definition": "The energy of a lower form of the path's end less that of the reactants apart. DFT had met it in this case's searches, and relaxed it again, but no path to it is given. The atoms that are to leave lie up to 3.3 Å from their places at the path's end, and the others up to 0.6 Å. No bond's length differs by over 15%. r²SCAN+rVV10 chose this adsorbed product, and in RPBE the path's end lies below it. This adsorbed product's surface isn't in the lowest product's form, on which a lower adsorbed state probably exists.", "eV": {"r²SCAN+rVV10": -0.74, "HSE06-D3(BJ)": -0.44, "rev-vdW-DF2": -0.49, "ωB97M-V": -0.6}, "zero_point_term_to_add_eV": {"r²SCAN+rVV10": 0.19}}, {"quantity": "desorption energy from the lowest adsorbed product found", "definition": "The energy of the products apart less that of this adsorbed product. It includes the surface's relaxation afterwards, and no barrier to it was searched for. It ends at the path's own surface after the step. In r²SCAN+rVV10 its surface after the step lies 1.45 eV above the lowest product found, so a better way to the gas may need up to that much less. r²SCAN+rVV10 chose this adsorbed product, and in RPBE the path's end lies below it.", "eV": {"r²SCAN+rVV10": 0.53, "HSE06-D3(BJ)": 0.39, "rev-vdW-DF2": 0.41, "RPBE": -0.03, "ωB97M-V": 0.45}, "agreement": "The slab's 4 methods with dispersion agree on the sign, and span 0.14 eV, or 26% of r²SCAN+rVV10's value.", "zero_point_term_to_add_eV": {"r²SCAN+rVV10": -0.09}}], "notes": ["Where two minima follow each other on the path, the saddle between them wasn't located. They can differ in conformation or in bonding.", "No rate is given, since the barrier or the vibrations that were calculated don't support one."], "states": {"about": "All of these are r²SCAN+rVV10's, unless a key names another method. An atom's number is its place in the cell, and a bonded neighbour is any atom within about 1.3 times the sum of the covalent radii, which at a saddle can be a mere contact. Energies count from the surface before the step, with any arriving gas far away. An imaginary wavenumber is from DFT's curvature along a direction that the optimiser's model gave, so its size is a lower limit. Stiff vibrations are the harmonic ones above 1300 cm⁻¹, of the atoms around the reacting bonds alone. A slab's gap and edges are those of the whole thin slab at its k-points, surface states and underside included, so they aren't the material's own. Where a molecule has no bound empty level, its LUMO is a state of its box. The dipole is the whole cell's, and is positive where its positive end is on top.", "in_order": [{"state": "the surface before the step", "is": "a minimum", "lengths_Å": {"Si74–O77": 1.61}, "stiff_vibrations_per_cm": [3475], "bonded_neighbours_Å": {"Si74": "O98 1.59, O77 1.61, O78 1.64, O63 1.65", "O77": "Si69 1.60, Si74 1.61"}, "bader_charges_e": {"Si74": 3.35, "O77": -1.67}, "gap_eV": {"r²SCAN+rVV10": 6.22, "HSE06-D3(BJ)": 7.34}, "band_edges_from_the_vacuum_eV": {"r²SCAN+rVV10": {"highest_filled": -8.15, "lowest_empty": -1.93}, "HSE06-D3(BJ)": {"highest_filled": -9.09, "lowest_empty": -1.75}}, "dipole_e_Å": -0.49, "angles_deg": {"Si74–O77–Si69": 132}}, {"state": "the first arriving gas", "is": "a molecule of HF", "lengths_Å": {"F102–H103": 0.92}, "stiff_vibrations_per_cm": [4095], "bonded_neighbours_Å": {"F102": "H103 0.92", "H103": "F102 0.92"}, "bader_charges_e": {"F102": -0.72, "H103": 0.72}, "homo_lumo_gap_eV": {"r²SCAN+rVV10": 9.73, "HSE06-D3(BJ)": 10.74}}, {"state": "the second arriving gas", "is": "a molecule of HF", "lengths_Å": {"F104–H105": 0.92}, "stiff_vibrations_per_cm": [4095], "bonded_neighbours_Å": {"F104": "H105 0.92", "H105": "F104 0.92"}, "bader_charges_e": {"F104": -0.72, "H105": 0.72}, "homo_lumo_gap_eV": {"r²SCAN+rVV10": 9.73, "HSE06-D3(BJ)": 10.74}}, {"state": "the adsorbed complex", "is": "a minimum off the path, the lowest that was found with the gas whole, which may lie at another site", "energy_eV": -1.47, "lengths_Å": {"F104–H103": 3.32, "F102–H103": 0.97, "F104–H105": 0.97, "H105–O98": 1.56, "H103–O92": 1.58}, "stiff_vibrations_per_cm": [3027, 3146, 3160], "bonded_neighbours_Å": {"O92": "H93 0.98, Si71 1.63", "O98": "H99 1.00, Si74 1.62", "F102": "H103 0.97", "H103": "F102 0.97", "F104": "H105 0.97", "H105": "F104 0.97"}, "bader_charges_e": {"O92": -1.47, "O98": -1.49, "F102": -0.77, "H103": 0.74, "F104": -0.77, "H105": 0.74, "sum over the atoms from the gas": -0.07}, "gap_eV": {"r²SCAN+rVV10": 6.35, "HSE06-D3(BJ)": 7.51}, "dipole_e_Å": -0.84}, {"state": "the path's start", "is": "a minimum", "energy_eV": -1.02, "lengths_Å": {"Si74–F102": 3.93, "F104–H103": 1.61, "O77–H105": 1.62, "F102–H103": 0.95, "F104–H105": 0.96, "Si74–O77": 1.65}}, {"state": "the saddle", "is": "a saddle", "energy_eV": -0.22, "lengths_Å": {"Si74–F102": 2.03, "F104–H103": 1.14, "O77–H105": 1.17, "F102–H103": 1.14, "F104–H105": 1.18, "Si74–O77": 1.72}, "angles_deg": {"H103–F102–Si74": 113, "O77–Si74–F102": 81, "F102–H103–F104": 159, "H105–F104–H103": 84, "F104–H105–O77": 163, "Si74–O77–H105": 119}, "imaginary_wavenumber_per_cm": 646, "stiff_vibrations_per_cm": [1385, 1706, 2024, 3469], "bonded_neighbours_Å": {"Si74": "O98 1.62, O63 1.64, O78 1.69, O77 1.72, F102 2.03", "O77": "H105 1.17, Si69 1.68, Si74 1.72", "F102": "H103 1.14, Si74 2.03", "H103": "F104 1.14, F102 1.14", "F104": "H103 1.14, H105 1.18", "H105": "O77 1.17, F104 1.18"}, "bader_charges_e": {"Si74": 3.34, "O77": -1.6, "F102": -0.81, "H103": 0.73, "F104": -0.73, "H105": 0.69}, "gap_eV": {"r²SCAN+rVV10": 6.35, "HSE06-D3(BJ)": 7.51}, "dipole_e_Å": -0.6}, {"state": "intermediate 1", "is": "a minimum", "energy_eV": -0.48, "lengths_Å": {"Si74–F102": 1.68, "F104–H103": 0.94, "O77–H105": 0.99, "F102–H103": 1.67, "F104–H105": 1.64, "Si74–O77": 1.91}}, {"state": "the path's end", "is": "a minimum", "energy_eV": -0.57, "lengths_Å": {"Si74–F102": 1.61, "F104–H103": 0.94, "O77–H105": 0.97, "F102–H103": 1.75, "F104–H105": 1.82, "Si74–O77": 2.48}, "stiff_vibrations_per_cm": [3389, 3635, 3811], "bonded_neighbours_Å": {"Si74": "F102 1.61, O63 1.64, O98 1.64, O78 1.65", "O77": "H105 0.97, Si69 1.61", "F102": "Si74 1.61", "H103": "F104 0.94", "F104": "H103 0.94", "H105": "O77 0.97"}, "bader_charges_e": {"Si74": 3.35, "O77": -1.48, "F102": -0.87, "H103": 0.75, "F104": -0.75, "H105": 0.66}, "gap_eV": {"r²SCAN+rVV10": 6.41, "HSE06-D3(BJ)": 7.53}, "dipole_e_Å": -0.32}, {"state": "the surface after the step", "is": "a minimum", "lengths_Å": {"Si74–F102": 1.59, "O77–H105": 0.96, "Si74–O77": 2.68}, "stiff_vibrations_per_cm": [3409, 3863], "bonded_neighbours_Å": {"Si74": "F102 1.59, O63 1.63, O98 1.64, O78 1.65", "O77": "H105 0.96, Si69 1.61", "F102": "Si74 1.59", "H105": "O77 0.96"}, "bader_charges_e": {"Si74": 3.35, "O77": -1.45, "F102": -0.87, "H105": 0.63}, "gap_eV": {"r²SCAN+rVV10": 6.43, "HSE06-D3(BJ)": 7.56}, "band_edges_from_the_vacuum_eV": {"r²SCAN+rVV10": {"highest_filled": -8.06, "lowest_empty": -1.64}, "HSE06-D3(BJ)": {"highest_filled": -9.01, "lowest_empty": -1.45}}, "dipole_e_Å": -0.26}, {"state": "the leaving gas", "is": "a molecule of HF", "lengths_Å": {"F104–H103": 0.92}, "stiff_vibrations_per_cm": [4094], "bonded_neighbours_Å": {"H103": "F104 0.92", "F104": "H103 0.92"}, "bader_charges_e": {"H103": 0.72, "F104": -0.72}, "homo_lumo_gap_eV": {"r²SCAN+rVV10": 9.73, "HSE06-D3(BJ)": 10.74}}]}, "structures": {"about": "Positions in Å of the reacting groups and the atoms that hold them, with the vacuum along +z. The minima and saddles are r²SCAN+rVV10's. The slab is periodic in its plane, so two bonded atoms may be printed a cell apart.", "the path's start": "O63 7.18 2.81 13.49; Si69 6.06 -0.65 14.38; Si74 7.44 1.92 14.84; O77 6.15 0.89 14.91; O78 8.70 0.89 14.78; O98 7.49 2.85 16.13; F102 4.93 4.93 14.48; H103 4.65 4.02 14.45; F104 4.18 2.48 14.46; H105 4.85 1.83 14.68", "the saddle": "O63 7.11 2.68 13.47; Si69 6.20 -0.75 14.43; Si74 7.49 1.90 14.85; O77 6.25 0.75 15.18; O78 8.49 0.61 14.44; O98 8.53 2.56 15.91; F102 6.13 3.14 15.70; H103 5.12 2.65 15.88; F104 4.33 1.82 15.94; H105 5.21 1.13 15.57", "the path's end": "O63 7.27 2.88 13.56; Si69 6.07 -0.69 14.33; Si74 8.04 2.40 14.91; O77 6.11 0.85 14.80; O78 8.79 0.94 14.88; O98 9.28 3.41 15.27; F102 7.10 2.65 16.19; H103 5.38 2.95 16.10; F104 4.51 2.76 15.81; H105 5.29 1.33 14.99"}, "notes_on_the_results": {"doubts": ["Si74–O77 parted between intermediate 1 and the path's end, where no saddle was located, so the saddles given are those of other parts of the step.", "The path's start lies 0.45 eV above the adsorbed complex. No path up to it was converged, so a higher saddle may lie there."]}, "run_times": ["search for the lowest product with the learned potential PET-MAD and D3(BJ) (103 atoms): 666 s on 16 vCPUs (AMD EPYC).", "search for the step's paths with the learned potential PET-MAD and D3(BJ) (105 atoms): 4,065 s on 16 vCPUs (Intel Xeon).", "starts for a second search with the learned potential PET-MAD and D3(BJ) (105 atoms): 815 s on 8 vCPUs (AMD EPYC).", "searches for saddles and their ends with a learned potential, and not DFT (105 atoms): 109 s on one shared H100.", "single points on a second search's paths with the learned potential PET-MAD and D3(BJ) (105 atoms): 371 s on 4 vCPUs (AMD EPYC).", "r²SCAN+rVV10 relaxation, with the learned potential PET-MAD choosing the steps, 10 runs (101 to 105 atoms): 37 to 124 s each on 16 vCPUs (AMD EPYC, AMD EPYC 9755, Intel Xeon, Intel Xeon 6975P-C).", "r²SCAN+rVV10 single point, with a search for lower electronic states, 14 runs (101 to 105 atoms): 55 to 110 s each on 16 vCPUs (AMD EPYC, Intel Xeon, Intel Xeon 6975P-C).", "r²SCAN+rVV10 relaxation of a molecule in the DFT code, with the learned potential PET-MAD choosing the steps, 2 runs (2 atoms): 11 to 24 s each on 8 vCPUs (AMD EPYC).", "r²SCAN+rVV10 single point of a molecule in the DFT code, with a search for lower electronic states, 2 runs (2 atoms): 17 to 23 s each on 8 vCPUs (AMD EPYC).", "r²SCAN+rVV10 search for saddles and their ends in the DFT code, with the learned potential PET-MAD choosing the steps (105 atoms): 2,520 s on 16 vCPUs (AMD EPYC).", "rev-vdW-DF2 single point, with a search for lower electronic states, 3 runs (101 to 105 atoms): 38 to 45 s each on 16 vCPUs (AMD EPYC, Intel Xeon, Intel Xeon 6975P-C).", "RPBE single point, with a search for lower electronic states, 3 runs (101 to 105 atoms): 25 to 35 s each on 16 vCPUs (AMD EPYC, Intel Xeon, Intel Xeon 6975P-C).", "HSE06-D3(BJ) single point, with a search for lower electronic states, 2 runs (103 to 105 atoms): 15 to 23 s each on one H100.", "ωB97M-V single point, with a search for lower electronic states, 2 runs (103 to 105 atoms): 27 to 36 s each on one H100.", "rev-vdW-DF2 single point of a molecule in the DFT code, with a search for lower electronic states, 2 runs (2 atoms): 9 to 12 s each on 8 vCPUs (AMD EPYC).", "RPBE single point of a molecule in the DFT code, with a search for lower electronic states, 2 runs (2 atoms): 6 to 8 s each on 8 vCPUs (AMD EPYC).", "HSE06-D3(BJ) single point of a molecule in the DFT code, with a search for lower electronic states, 2 runs (2 atoms): 12 s each on 8 vCPUs (AMD EPYC).", "ωB97M-V single point of a molecule in the DFT code, with a search for lower electronic states, 2 runs (2 atoms): 30 to 39 s each on 8 vCPUs (AMD EPYC).", "HSE06-D3(BJ) single point, with a search for lower electronic states (101 atoms): 164 s on 16 vCPUs (AMD EPYC).", "ωB97M-V single point, with a search for lower electronic states (101 atoms): 512 s on 16 vCPUs (AMD EPYC).", "rev-vdW-DF2 single points on 4 structures in the DFT code, with a search for lower electronic states (105 atoms): 140 s on 16 vCPUs (AMD EPYC).", "RPBE single points on 4 structures in the DFT code, with a search for lower electronic states (105 atoms): 83 s on 16 vCPUs (AMD EPYC).", "HSE06-D3(BJ) single points on 4 structures in the DFT code, with a search for lower electronic states (105 atoms): 61 s on one H100.", "ωB97M-V single points on 4 structures in the DFT code, with a search for lower electronic states (105 atoms): 96 s on one H100.", "r²SCAN+rVV10 force constants by finite differences in the DFT code, 6 runs (101 to 105 atoms): 328 to 1,204 s each on 16 vCPUs (AMD EPYC, AMD EPYC 9755).", "r²SCAN+rVV10 force constants by finite differences in the DFT code, 2 runs (2 atoms): 25 to 30 s each on 8 vCPUs (AMD EPYC).", "search for adsorbed complexes with the learned potential PET-MAD and D3(BJ), 2 runs (105 atoms): 632 to 697 s each on 16 vCPUs (AMD EPYC).", "single points of a molecule or a capped cluster in HSE06-D3(BJ), ωB97M-V, r²SCAN+rVV10, in a triple-zeta basis, in the DFT code, 9 runs (2 to 16 atoms): 3 to 15 s each on 8 vCPUs (AMD EPYC, AMD EPYC 9755).", "CCSD(T) of a molecule or a capped cluster in a triple-zeta basis, with MP2 in a quadruple-zeta one, in the DFT code, 7 runs (12 to 16 atoms): 21 to 59 s each on 16 vCPUs (AMD EPYC, AMD EPYC 9755).", "CCSD(T) of a molecule or a capped cluster in a triple-zeta basis, with MP2 in a quadruple-zeta one, in the DFT code, 2 runs (2 atoms): 3 to 4 s each on 8 vCPUs (AMD EPYC)."]}